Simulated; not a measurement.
{"formula": "PtP2", "space_group": "Pa-3", "property": "point defect", "of": {"defect": "interstitial H"}, "method": {"name": "HSE06 supercell at one k-point, with the atoms held where r²SCAN left them after a search in PBEsol, and corrected for its size", "program": "VASP 6.6.1, with our DFT code for the band gap and the permittivities, our DFT code for the step to the valence-band top, and pydefect 0.10.1 for the correction", "known_error": "Hydrogen's levels were 0.09 eV from measured ones on average in eight semiconductors. Any check of this hybrid's levels against measurement, here or in the notes, used r²SCAN's step from the supercell's highest filled level to the valence-band top. None was repeated with the hybrid's own step, which is used here. That step is calculated in our DFT code, and is taken to be the same in VASP."}, "notes": ["Charges from +1 to −1 were calculated, in a supercell of 48 atoms whose images lie 9.9 Å apart. There, at one mean-value k-point, away from Γ, VASP relaxed eleven defect structures with PBEsol, and then, with r²SCAN, the best at each charge that the defect held. A relaxation stops, often at its first step in the second functional, once it is predicted to gain under 4 meV more in the first or 8 meV in the second, and that gain is counted. One that runs out of steps may have up to 50 meV left. The size correction (after Kumagai and Oba) uses a static permittivity of 19.9.", "Only the nearest neighbours are listed, so longer bonds may be left out.", "The remaining notes are on the crystal's structure and ground state.", "The gap in r²SCAN is typically 20 to 30% too narrow, by our tests."], "caution": "The crystal's structure or ground state is in some doubt; see the notes after the results.", "values": {"host_band_gap_eV": 1.68, "stable_charges": [1, -1], "transition_levels": [{"charges": "+1/-1", "above_valence_band_eV": 0.9, "below_conduction_band_eV": 0.78}]}, "structure": {"cell": {"a": 5.725}, "sites": [["Pt", "4a", 0, 0, 0], ["P", "8c", 0.39, 0.39, 0.39]], "relaxed_in": "r²SCAN", "starting_structure": "a measured one from the Crystallography Open Database"}, "ground_state": {"method": "r²SCAN", "program": "our DFT code", "energy_above_hull_meV_per_atom": 0, "magnetic_order": "none"}, "notes_on_the_results": {"notes": ["VASP then ran HSE06 on three of the defect's structures and on the perfect cell, with the atoms held. Those are the states that were stable in r²SCAN or might become so, and the hybrid hasn't tested any other charge. The valence-band top is the perfect cell's highest level, moved by HSE06's own step from its k-point to the true top, and the gap of 1.7 eV is HSE06's by our DFT code. These values leave out spin–orbit coupling, which hardly changes the ground state's gap. The step from the perfect cell's highest filled level to the valence-band top is 0.64 eV, by two HSE06 runs in our DFT code on r²SCAN's structures: the perfect supercell at its one k-point, and the crystal's own cell on a k-mesh. Having only one k-point shifts that level, usually downwards through the exact exchange, and counting the step from it cancels that error.", "As the Fermi level rises through the gap, the defect's charge goes from +1 to −1. (+1/−1) lies 0.90 eV above the valence-band top and 0.78 eV below the conduction-band bottom. It takes more than one electron at once (negative U), and there the charge 0 lies 0.31 eV higher.", "Counting from the valence-band top, the study from r²SCAN's energies, in the same gap, has (+1/−1) at 0.98 eV.", "At a charge of +1, it has 1 P at 1.56 Å and 1 Pt at 1.67 Å. At a charge of −1, it has 1 P at 1.43 Å.", "The remaining notes are on the crystal's structure and ground state.", "Learned potentials relaxed some other structures of this formula and put them higher, and DFT didn't calculate them, so one may still be lower."]}, "run_times": {"this_property": ["Our DFT code, r²SCAN single point (12 atoms, 54 k-points): 6 s on 4 vCPUs (AMD EPYC).", "Our DFT code, HSE06 single point with band energies (12 atoms, 5×5×5 k-mesh, bands at 4 k-points): 63 s on 16 vCPUs (AMD EPYC).", "Our DFT code, r²SCAN single point with band energies (12 atoms, 5×5×5 k-mesh, bands at 4 k-points): 5 s on 4 vCPUs (AMD EPYC).", "Our DFT code, r²SCAN DFPT Γ-point phonons, permittivity and Born charges with their ground state (12 atoms, 5×5×5 k-mesh, 8×8×8 k-mesh for the density and further k-points of its own for the field's response): 48 s on 16 vCPUs (AMD EPYC).", "pydefect, finite-size charge corrections, 13 runs: 2 to 3 s each on 4 vCPUs, summing to 27 s.", "Our DFT code, HSE06 single point of the perfect supercell for the step to the valence-band top (48 atoms, 1 k-point): 20 s on 16 vCPUs (Intel Xeon).", "Our DFT code, HSE06 single point with band edges for the step to the valence-band top (12 atoms, 125 k-points): 25 s on 16 vCPUs (Intel Xeon).", "Its runs, timed or not, include those on the perfect crystal, and the semilocal search for the defect's structures."]}}